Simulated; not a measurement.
{"case": "Pt in place of Sc at the interface of ScSi(010) on Si(001)", "method": "The results below are calculated by density functional theory, and not measured. Each follows the name of its functional. The learned potential PET-MAD relaxed 112 starting structures. From its lowest, undistorted sites and displacements of the best, r²SCAN in our DFT code (PAW, 500 eV, Gaussian smearing of 0.1 eV) relaxed 21 to 0.02 eV/Å on a shifted 3×3 k-mesh, and gave the listed sites' values on 6×6. The slab has a dipole correction. Its two ends are held, at the distance that PET-MAD's relaxation or else the clean cell gave, unless r²SCAN's stress across it was over 0.3 GPa and so reset that. HSE06, also in our DFT code, ran on the whole cell at r²SCAN's structures. Its value is its difference from r²SCAN on 4×4, added to r²SCAN's. Taking that on 3×3 instead moves the energies and shifts that are given by up to 0.03 eV. For 3 of HSE06's sites our DFT code warned that a state with a gap or unpaired electrons might lie lower, which wasn't pursued. Band edges are the bulk crystal's in the same functional, placed in the cell by the potential at its atoms. For the lower density, only each region's lowest site, and any undistorted rival of a distorted one, were relaxed again by r²SCAN in a wider cell, with spin where they had it and values on 2×2. The meshes leave a change of under about 0.03 eV between the densities unresolved. A site has spin only where a moment is given. Nothing has spin–orbit coupling.", "check_against_measurements": "This method failed its check against measurements: r²SCAN missed 14 segregation and partition energies at silicides and germanides by 0.46 eV (root mean square), against 0.28 eV for guessing zero, though nearly all of those rest on one study each and about half weren't at equilibrium. Its shifts at the lowest site missed 22 measured changes in the effective barrier, mostly at unknown densities of dopant, by 0.26 eV, against 0.29 eV for guessing no change, and had the right sign for only 11 of the 15 that were 0.1 eV or more. No measurement tested the segregation energy from the semiconductor's interior, which site is lowest, the barriers themselves, or any value in HSE06 or at the lower density.", "numerical_checks": "In 24 cases at contacts, r²SCAN single points in VASP came within 0.08 eV of our DFT code's for one segregation energy each and any shift, and a finer k-mesh moved those by up to 0.04 eV. A longer search found no lower site for that energy but for a form of Se in Si that only a dense sheet can take. A slab thinner by a fifth moved four dopants' energies at one contact by up to 0.07 eV from the semiconductor's interior and 0.13 eV from the metal's.", "limits": "This is one ordered interface at 0 K, with one dopant atom in each cell. It has no steps, dislocations, vacancies, clusters or second phases, which can dominate a real sample, and nothing tests whether so much of the dopant would dissolve.", "interface": "Calculated figures here are r²SCAN's, unless another method is named. ScSi (CrB type, space group Cmcm, with a = 3.99, b = 9.89 and c = 3.66 Å before straining) is laid with its (010) face on Si(001), and its [1 0 0] direction along the semiconductor's [1 1 0]. The semiconductor has r²SCAN's own lattice, and the contact is strained to fit it, by −3.5% along that direction and +5.1% across it. That leaves it under a mean tension of 1.7 GPa, which a relaxed film lacks. That stress lowers a dopant's energy inside the contact by about 0.05 eV for each 5 Å³ that it adds, and does the opposite for one that shrinks the crystal. This orientation was picked because it fits a small cell, and needn't be the one in which a real film grows. The Si ends in a plane of 4 Si. The next plane has 4 Sc, and the one over it 4 Sc. The bonds from the semiconductor to the contact, up to 1.2 times the sum of the covalent radii, are 28 Si–Sc of 2.73 to 2.82 Å. The slab has 29 Å of the semiconductor under 15 Å of the contact. The contact's far face is held on the strained crystal's sites, and is bare. Hydrogen closes every bond of the semiconductor's far face. In r²SCAN the Fermi level lies in or close to the conduction band, so carriers bend the bands, by 0.09 eV between a depth of 8 Å and where the barrier is read. The learned potential PET-MAD searched over where each crystal ends and how the two lie, with single atoms of Sc and Si added or removed, and r²SCAN relaxed 6 of its lowest structures. The lowest of those was taken. Short anneals with that potential then found no lower arrangement of the same atoms. The search may have missed a lower structure, and kept only abrupt ones, so any mixing or further reaction of the two crystals is left out. The structure wasn't compared with a measured one.", "definitions": "The segregation energy is that of the cell with Pt on the lowest site found at the interface, less that with it on the lowest found in one side's interior, both in place of Sc. It is negative where the dopant prefers the interface, which reaches from about 3.8 Å under the boundary to 3.8 Å over it. The boundary is the height at which Si, below, meets ScSi. The energies in sites count from that lowest site at the interface. Every cell is neutral and has one dopant, so in an interior too the dopants form a sheet. Its carriers can pass to the other side, 1 to 2 nm away, so that reference isn't a bulk crystal's at a set Fermi level. The shift is the doped cell's barrier for electrons less the clean cell's, from the electrostatic potential at the deep atoms of each side, so that it includes any band bending in the first 1 to 2 nm. The barrier for holes changes by as much the other way. A barrier lies between the Fermi level and a band edge of bulk Si, and is negative where the Fermi level is in that band. Pt was also tried in place of Si or as an interstitial, with DFT only where the potential put that near the lowest. Sites that replace different atoms are compared at the chemical potentials that the crystals Si and ScSi set.", "warnings": ["Some of these results are doubtful; see the notes after them."], "dopant_density_in_1e14_per_cm2": 1.69, "segregation_energy_eV": {"from the interior of ScSi": {"r2SCAN": -0.81, "HSE06": -0.91}}, "electron_barrier_shift_eV": {"r2SCAN": 0.11, "HSE06": 0.16}, "lowest_site_at_the_interface": {"relaxed_in": "r2SCAN", "place": "the first atomic layer of ScSi", "sort": "in place of Sc", "height_over_the_boundary_A": 0.8, "neighbours": "3 Si at 2.41 to 2.42 Å and 3 Sc at 2.81 to 3.02 Å", "replaces_atom": 88, "moved_off_that_site_A": 1.0}, "barriers_eV": {"r2SCAN": {"clean": {"for electrons": -0.04, "for holes": 0.82}, "doped": {"for electrons": 0.07, "for holes": 0.71}}, "HSE06": {"clean": {"for electrons": -0.01, "for holes": 1.16}, "doped": {"for electrons": 0.15, "for holes": 1.0}}}, "at_a_lower_density_in_r2SCAN": {"dopant_density_in_1e14_per_cm2": 0.42, "segregation_energy_eV": {"from the interior of ScSi": -0.78}, "electron_barrier_shift_eV": 0.01, "neighbours_at_the_interface": "3 Si at 2.40 to 2.42 Å and 3 Sc at 2.80 to 3.08 Å"}, "over_all_sorts_of_site_in_r2SCAN": {"lowest_sort": {"at the interface": "in place of Si", "inside Si": "in place of Si", "inside ScSi": "in place of Si"}, "segregation_energy_eV": {"from the interior of Si": -1.65, "from the interior of ScSi": -0.77}, "electron_barrier_shift_eV": 0.48}, "sites": [{"relaxed_in": "r2SCAN", "place": "the interior of Si", "sort": "in place of Si", "height_over_the_boundary_A": -15.3, "neighbours": "4 Si at 2.34 to 2.35 Å", "replaces_atom": 43, "moment_muB": {"r2SCAN": 0.8}, "counts_as_the_interface": false, "energy_eV": {"r2SCAN": 1.34}, "raises_the_upper_ends_levels_against_the_lowers_by_eV": {"r2SCAN": -0.4}}, {"relaxed_in": "r2SCAN", "place": "the second atomic layer of Si", "sort": "in place of Si", "height_over_the_boundary_A": -1.7, "neighbours": "4 Si at 2.32 to 2.37 Å and 2 Sc at 2.74 Å", "replaces_atom": 86, "counts_as_the_interface": true, "energy_eV": {"r2SCAN": -0.31, "HSE06": -0.28}, "electron_barrier_shift_eV": {"r2SCAN": 0.48, "HSE06": 0.64}}, {"relaxed_in": "r2SCAN", "place": "the first atomic layer of ScSi", "sort": "in place of Sc", "height_over_the_boundary_A": 0.8, "neighbours": "3 Si at 2.41 to 2.42 Å and 3 Sc at 2.81 to 3.02 Å", "replaces_atom": 88, "moved_off_that_site_A": 1.0, "counts_as_the_interface": true, "energy_eV": {"r2SCAN": 0.0, "HSE06": 0.0}, "electron_barrier_shift_eV": {"r2SCAN": 0.11, "HSE06": 0.16}}, {"relaxed_in": "r2SCAN", "place": "the second atomic layer of ScSi", "sort": "in place of Sc", "height_over_the_boundary_A": 2.0, "neighbours": "3 Si at 2.41 to 2.43 Å and 4 Sc at 2.86 to 3.32 Å", "replaces_atom": 89, "moved_off_that_site_A": 1.0, "counts_as_the_interface": true, "energy_eV": {"r2SCAN": 0.96}, "electron_barrier_shift_eV": {"r2SCAN": 0.0}}, {"relaxed_in": "r2SCAN", "place": "the second atomic layer of ScSi", "sort": "in place of Sc", "height_over_the_boundary_A": 2.0, "neighbours": "4 Si at 2.41 to 2.78 Å and 3 Sc at 2.88 to 3.08 Å", "replaces_atom": 89, "moved_off_that_site_A": 0.9, "counts_as_the_interface": true, "energy_eV": {"r2SCAN": 1.12}, "electron_barrier_shift_eV": {"r2SCAN": 0.01}}, {"relaxed_in": "r2SCAN", "place": "the interior of ScSi", "sort": "in place of Sc", "height_over_the_boundary_A": 7.0, "neighbours": "5 Si at 2.45 to 3.31 Å and 4 Sc at 2.91 to 3.33 Å", "replaces_atom": 117, "moved_off_that_site_A": 0.9, "counts_as_the_interface": false, "energy_eV": {"r2SCAN": 0.81, "HSE06": 0.91}}, {"relaxed_in": "r2SCAN", "place": "the interior of ScSi", "sort": "in place of Sc", "height_over_the_boundary_A": 7.0, "neighbours": "4 Si at 2.44 to 2.79 Å and 3 Sc at 2.95 to 3.17 Å", "replaces_atom": 117, "moved_off_that_site_A": 0.8, "counts_as_the_interface": false, "energy_eV": {"r2SCAN": 0.91}}, {"relaxed_in": "r2SCAN", "place": "the interior of ScSi", "sort": "in place of Si", "height_over_the_boundary_A": 8.0, "neighbours": "2 Si at 2.50 Å and 7 Sc at 2.72 to 2.89 Å", "replaces_atom": 118, "counts_as_the_interface": false, "energy_eV": {"r2SCAN": 0.46}}], "change_in_an_electrons_potential_energy": {"about": "In r²SCAN, with the dopant on that lowest site: the median over the other atoms in slices of 4 Å, against the deep atoms of Si.", "height_over_the_boundary_A": [-29, -26, -22, -18, -14, -10, -6, -2, 2, 6, 10, 14], "eV": [0.0, 0.0, 0.0, 0.0, 0.01, 0.02, 0.05, 0.04, -0.19, -0.1, -0.11, -0.11]}, "structures": {"about": "Cartesian positions in Å, both relaxed in r²SCAN. The doped one has the lowest site at the interface, and began from PET-MAD's relaxed structure. Atoms count from 1.", "cell": [[7.6993, 0.0, 0.0], [0.0, 7.6993, 0.0], [0.0, 0.0, 58.3135]], "boundary_z": 36.73, "held_atoms": [1, 2, 9, 10, 17, 18, 25, 26, 33, 34, 35, 36, 37, 38, 39, 40, 123, 124, 131, 132, 139, 140, 147, 148], "clean": ["Si 1.607 5.764 7.814", "Si 1.955 7.689 9.099", "Si 3.876 3.839 10.459", "Si 3.839 5.764 11.820", "Si 5.763 1.915 13.182", "Si 5.765 3.840 14.543", "Si 7.690 7.690 15.905", "Si 7.689 1.916 17.267", "Si 1.607 1.914 7.814", "Si 1.955 3.839 9.099", "Si 3.876 7.689 10.460", "Si 3.839 1.915 11.820", "Si 5.763 5.765 13.181", "Si 5.765 7.689 14.543", "Si 7.690 3.840 15.905", "Si 7.689 5.765 17.268", "Si 5.457 5.764 7.813", "Si 5.805 7.689 9.099", "Si 0.026 3.840 10.459", "Si 7.688 5.764 11.820", "Si 1.914 1.915 13.182", "Si 1.916 3.840 14.543", "Si 3.840 7.690 15.905", "Si 3.840 1.916 17.267", "Si 5.457 1.914 7.814", "Si 5.805 3.839 9.099", "Si 0.026 7.689 10.460", "Si 7.688 1.915 11.820", "Si 1.914 5.765 13.182", "Si 1.916 7.690 14.543", "Si 3.840 3.841 15.905", "Si 3.840 5.765 17.267", "H 0.133 5.764 7.613", "H 2.172 5.764 6.440", "H 2.174 1.914 6.441", "H 0.134 1.914 7.611", "H 3.983 5.764 7.611", "H 6.024 5.764 6.440", "H 3.983 1.914 7.613", "H 6.022 1.914 6.440", "Si 1.915 5.766 18.630", "Si 1.915 7.691 19.992", "Si 3.839 3.841 21.354", "Si 3.840 5.766 22.716", "Si 5.764 1.917 24.078", "Si 5.765 3.842 25.441", "Si 7.690 7.691 26.803", "Si 7.690 1.917 28.165", "Si 1.915 5.766 29.527", "Si 1.915 7.691 30.888", "Si 3.840 3.840 32.250", "Si 1.915 1.916 18.630", "Si 1.915 3.841 19.992", "Si 3.839 7.691 21.354", "Si 3.840 1.917 22.716", "Si 5.764 5.766 24.078", "Si 5.765 7.691 25.441", "Si 7.690 3.841 26.803", "Si 7.690 5.766 28.165", "Si 1.915 1.916 29.527", "Si 1.915 3.841 30.888", "Si 3.840 7.690 32.250", "Si 5.764 5.766 18.630", "Si 5.764 7.691 19.992", "Si 7.689 3.841 21.354", "Si 7.689 5.766 22.716", "Si 1.915 1.917 24.078", "Si 1.915 3.842 25.441", "Si 3.840 7.691 26.803", "Si 3.840 1.917 28.165", "Si 5.765 5.766 29.527", "Si 5.765 7.691 30.888", "Si 7.690 3.841 32.250", "Si 5.764 1.916 18.630", "Si 5.764 3.841 19.992", "Si 7.689 7.691 21.354", "Si 7.689 1.917 22.716", "Si 1.915 5.766 24.078", "Si 1.915 7.691 25.441", "Si 3.840 3.841 26.803", "Si 3.840 5.766 28.165", "Si 5.765 1.916 29.527", "Si 5.765 3.841 30.888", "Si 7.690 7.690 32.250", "Si 3.840 5.765 33.601", "Si 5.765 1.916 34.951", "Si 5.765 3.841 36.452", "Sc 3.840 1.916 37.020", "Sc 5.765 3.842 39.175", "Si 3.840 1.917 39.767", "Sc 3.840 7.691 41.947", "Si 5.765 1.917 41.341", "Si 3.840 1.916 33.601", "Si 5.765 5.765 34.951", "Si 5.764 7.690 36.452", "Sc 3.840 5.765 37.020", "Sc 5.765 7.691 39.175", "Si 3.840 5.766 39.767", "Sc 3.840 3.842 41.946", "Si 5.765 5.767 41.341", "Si 7.690 5.765 33.601", "Si 1.915 1.916 34.951", "Si 1.915 3.841 36.452", "Sc 7.690 1.915 37.020", "Sc 1.915 3.842 39.175", "Si 7.690 1.917 39.767", "Sc 7.690 7.692 41.947", "Si 1.915 1.917 41.341", "Si 7.690 1.916 33.601", "Si 1.915 5.765 34.951", "Si 1.916 7.690 36.452", "Sc 7.690 5.766 37.020", "Sc 1.916 7.691 39.175", "Si 7.690 5.767 39.767", "Sc 7.690 3.842 41.946", "Si 1.915 5.767 41.341", "Sc 1.915 5.769 44.113", "Si 7.690 3.844 44.716", "Sc 7.689 1.919 46.881", "Sc 1.914 3.844 49.073", "Si 7.689 1.919 49.648", "Si 1.915 3.844 46.290", "Sc 7.689 7.694 51.813", "Si 1.914 1.920 51.221", "Sc 1.915 1.919 44.113", "Si 7.690 7.693 44.716", "Sc 7.689 5.769 46.881", "Sc 1.915 7.694 49.073", "Si 7.689 5.769 49.648", "Si 1.915 7.694 46.290", "Sc 7.689 3.845 51.813", "Si 1.914 5.769 51.221", "Sc 5.765 5.769 44.113", "Si 3.840 3.844 44.716", "Sc 3.840 1.919 46.881", "Sc 5.764 3.844 49.073", "Si 3.839 1.920 49.648", "Si 5.765 3.844 46.290", "Sc 3.839 7.694 51.813", "Si 5.764 1.920 51.221", "Sc 5.765 1.919 44.113", "Si 3.840 7.693 44.716", "Sc 3.840 5.769 46.881", "Sc 5.764 7.694 49.073", "Si 3.839 5.769 49.648", "Si 5.765 7.693 46.290", "Sc 3.839 3.845 51.813", "Si 5.764 5.769 51.221"], "doped": ["Si 1.607 5.764 7.811", "Si 1.955 7.689 9.096", "Si 3.876 3.850 10.455", "Si 3.839 5.777 11.816", "Si 5.763 1.936 13.177", "Si 5.766 3.863 14.538", "Si 7.691 7.722 15.899", "Si 7.690 1.950 17.261", "Si 1.607 1.914 7.811", "Si 1.955 3.839 9.096", "Si 3.876 7.699 10.456", "Si 3.839 1.928 11.816", "Si 5.763 5.786 13.177", "Si 5.766 7.713 14.538", "Si 7.691 3.872 15.900", "Si 7.690 5.800 17.261", "Si 5.457 5.764 7.810", "Si 5.805 7.689 9.096", "Si 0.026 3.850 10.456", "Si 7.688 5.777 11.816", "Si 1.914 1.936 13.177", "Si 1.916 3.864 14.538", "Si 3.841 7.722 15.900", "Si 3.841 1.950 17.261", "Si 5.457 1.914 7.811", "Si 5.805 3.839 9.096", "Si 0.026 7.699 10.456", "Si 7.688 1.928 11.816", "Si 1.914 5.786 13.177", "Si 1.916 7.713 14.538", "Si 3.841 3.872 15.900", "Si 3.841 5.800 17.261", "H 0.133 5.764 7.610", "H 2.172 5.764 6.437", "H 2.174 1.914 6.438", "H 0.134 1.914 7.608", "H 3.983 5.764 7.608", "H 6.024 5.764 6.437", "H 3.983 1.914 7.610", "H 6.022 1.914 6.437", "Si 1.916 5.808 18.623", "Si 1.915 7.735 19.985", "Si 3.840 3.894 21.345", "Si 3.840 5.821 22.708", "Si 5.764 1.981 24.069", "Si 5.764 3.908 25.431", "Si 7.690 7.765 26.790", "Si 7.690 1.991 28.153", "Si 1.911 5.853 29.513", "Si 1.907 7.777 30.876", "Si 3.840 3.910 32.222", "Si 1.916 1.958 18.623", "Si 1.915 3.886 19.985", "Si 3.840 7.743 21.346", "Si 3.840 1.972 22.706", "Si 5.764 5.830 24.070", "Si 5.764 7.759 25.431", "Si 7.690 3.913 26.790", "Si 7.690 5.841 28.148", "Si 1.912 2.004 29.518", "Si 1.906 3.934 30.877", "Si 3.840 7.766 32.223", "Si 5.766 5.808 18.623", "Si 5.766 7.735 19.985", "Si 7.690 3.895 21.347", "Si 7.690 5.823 22.709", "Si 1.916 1.981 24.069", "Si 1.916 3.908 25.431", "Si 3.840 7.770 26.796", "Si 3.840 1.999 28.160", "Si 5.769 5.853 29.512", "Si 5.773 7.778 30.876", "Si 7.690 3.958 32.258", "Si 5.766 1.958 18.623", "Si 5.766 3.886 19.985", "Si 7.690 7.744 21.347", "Si 7.690 1.973 22.708", "Si 1.916 5.831 24.070", "Si 1.917 7.759 25.431", "Si 3.840 3.919 26.795", "Si 3.840 5.847 28.156", "Si 5.769 2.004 29.518", "Si 5.775 3.935 30.878", "Si 7.690 7.827 32.252", "Si 3.840 5.833 33.574", "Si 5.720 2.035 34.956", "Si 5.682 3.923 36.408", "Pt 3.842 1.088 37.546", "Sc 5.735 3.810 39.143", "Si 3.840 1.869 39.824", "Sc 3.840 7.643 41.950", "Si 5.772 1.875 41.342", "Si 3.840 1.986 33.573", "Si 5.758 5.850 34.950", "Si 5.751 7.812 36.417", "Sc 3.840 5.809 37.050", "Sc 5.791 7.638 39.209", "Si 3.841 5.717 39.789", "Sc 3.840 3.805 41.941", "Si 5.767 5.715 41.357", "Si 7.690 5.908 33.602", "Si 1.959 2.035 34.956", "Si 1.997 3.923 36.408", "Sc 7.689 2.005 36.966", "Sc 1.946 3.810 39.142", "Si 7.690 1.900 39.730", "Sc 7.690 7.643 41.950", "Si 1.908 1.875 41.342", "Si 7.689 2.045 33.619", "Si 1.922 5.851 34.950", "Si 1.930 7.813 36.419", "Sc 7.690 5.841 37.020", "Sc 1.890 7.638 39.209", "Si 7.690 5.700 39.760", "Sc 7.690 3.806 41.945", "Si 1.914 5.715 41.357", "Sc 1.911 5.737 44.119", "Si 7.690 3.813 44.720", "Sc 7.690 1.898 46.887", "Sc 1.914 3.837 49.074", "Si 7.689 1.914 49.651", "Si 1.917 3.819 46.292", "Sc 7.689 7.694 51.814", "Si 1.914 1.920 51.221", "Sc 1.899 1.890 44.106", "Si 7.690 7.666 44.721", "Sc 7.690 5.746 46.884", "Sc 1.914 7.687 49.074", "Si 7.689 5.764 49.650", "Si 1.916 7.671 46.293", "Sc 7.689 3.845 51.814", "Si 1.914 5.769 51.221", "Sc 5.770 5.737 44.119", "Si 3.840 3.811 44.714", "Sc 3.840 1.896 46.877", "Sc 5.765 3.837 49.074", "Si 3.839 1.914 49.647", "Si 5.763 3.819 46.292", "Sc 3.839 7.694 51.814", "Si 5.764 1.920 51.221", "Sc 5.782 1.890 44.106", "Si 3.840 7.668 44.717", "Sc 3.840 5.747 46.879", "Sc 5.765 7.687 49.074", "Si 3.839 5.764 49.648", "Si 5.764 7.671 46.293", "Sc 3.839 3.845 51.814", "Si 5.764 5.769 51.221"]}, "notes_on_the_results": {"warnings": ["At the interface r²SCAN puts Pt 0.31 eV lower in place of Si, so the main values aren't those of its lowest site.", "In r²SCAN the Fermi level of the clean cell lies at or past a band edge of Si. Carriers then limit the shift, which depends on the method's gap and the slab's thickness.", "In HSE06 the Fermi level of the clean cell lies at or past a band edge of Si. Carriers then limit the shift, which depends on the method's gap and the slab's thickness.", "Inside ScSi, r²SCAN puts Pt 0.36 eV lower in place of Si, so the main value from there isn't counted from its lowest site."]}, "run_times": ["r²SCAN relaxation in our DFT code, 24 runs (148 to 149 atoms): 152 to 365 s each on 16 vCPUs (AMD EPYC).", "search of the dopant's sites with the learned potential PET-MAD (148 atoms): 385 s on 16 vCPUs (AMD EPYC).", "r²SCAN single point in our DFT code, 19 runs (2 to 148 atoms): 3 to 663 s each on 16 vCPUs (AMD EPYC).", "run in our DFT code that needed a larger machine, 4 runs (148 to 592 atoms): 289 to 979 s each on 32 vCPUs (AMD EPYC).", "r²SCAN single point in our DFT code, 4 runs (148 to 592 atoms): 481 to 1,296 s each on 60 vCPUs (Intel Xeon).", "HSE06 single point in our DFT code, 8 runs (148 atoms): 243 to 435 s each on 32 vCPUs (AMD EPYC).", "HSE06 single point in our DFT code (2 atoms): 7 s on 16 vCPUs (AMD EPYC).", "HSE06 single point in our DFT code (4 atoms): 49 s on 16 vCPUs (AMD EPYC).", "run in our DFT code that needed a larger machine, 3 runs (592 atoms): 538 to 1,377 s each on 60 vCPUs (AMD EPYC, Intel Xeon).", "r²SCAN relaxation in our DFT code, 3 runs (592 atoms): 938 to 1,755 s each on 60 vCPUs (Intel Xeon).", "r²SCAN band edges of a bulk crystal in our DFT code, 2 runs (2 atoms): 5 s each on 16 vCPUs (AMD EPYC).", "HSE06 band edges of a bulk crystal in our DFT code (2 atoms): 7 s on 16 vCPUs (AMD EPYC)."]}